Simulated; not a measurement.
{"material": "amorphous SiO₂/largely crystalline HfO₂ with an oxide layer of Be, at 10.9×10¹⁴ cations/cm²", "family": "thinner and thicker dipole layers between amorphous silica and largely crystalline hafnia", "design": {"dopant": "Be", "codopant": null, "share": 50, "cations": 12}, "added_cations_1e14_per_cm2": {"Be": 10.88}, "method": "Learned potentials made this structure. NEP89 quenched the two films, and PET-MAD relaxed them, and then, with every mass set to 25 u, melted the middle of the stack at 5000 K, held it at 3200 K for 4.5 ps, cooled it to 1400 K in 9 ps and then to 100 K, and relaxed it. r²SCAN at 500 eV (PAW, Γ point, dipole correction) then relaxed it for up to 12 steps, towards 0.12 eV/Å. Atoms tagged 0 stayed where the potentials put them, and those tagged 2 moved as one body. The undoped stacks' and crystalline oxides' values were calculated beforehand in the DFT code, with the same PAW files. A threshold shift is the vacuum step of a blank, which is the same stack with a layer of HfO₂, less this stack's. The blank's layer has as many cations as this one. What HSE06 adds to the blank is taken from a blank with eight. No cell was tested for whether bonds still join the silica to the hafnia.", "check_against_measurements": "At this dose the method failed its check. With La, Al and Y, mean shifts from the blank were 0.37 V off, where predicting no shift gives 0.29, though the three came out in the measured order. From the stack with no layer, which wasn't the check's zero, they were 0.20 V off. The measured values were interpolated or scaled from other doses, and the other elements and quantities are unchecked at this one. No measured shift was compared for Be.", "limits": "There is no silicon channel, gate metal or fixed charge, and the layer was put at the interface by hand. The potentials have no explicit long-range electrostatics. PET-MAD's energies favour large dipoles more than r²SCAN's do, so it probably exaggerates differences between layers. The slab's free faces can set its gap. The melt's height is fixed by an assumed volume for each oxide, which the added thickness mostly repeats.", "note": "This is one small glass. Its step scatters from glass to glass by 0.6 to 1.2 V, depending on the layer, so only the mean of many is a prediction. A state's shares are as the DFT code divides it among the atoms, and another division would give other shares.", "zero_of_the_shifts": "The blank only adds HfO₂ to HfO₂, which should shift nothing, yet its vacuum step lies 0.41 ± 0.05 V from that of the stack with no layer, for an unknown cause. So the zero of these shifts is unsure by about that much, and those from the blank were mostly more negative than the measured ones. This layer's mean shift is negative from the blank and positive from the stack with no layer, so the calculation doesn't show which way it moves a threshold.", "threshold_shift_of_all_cells_V": {"mean": -0.054, "standard_error": 0.084, "cells": 128, "mean_from_the_stack_with_no_layer": 0.356}, "r2SCAN": {"vacuum_step_hafnia_less_silica_eV": -1.021, "slab_gap_eV": 4.426, "highest_filled_state_shares": {"O": 0.95, "Si": 0.0, "Hf": 0.05, "Be": 0.0}, "lowest_empty_state_shares": {"O": 0.42, "Si": 0.0, "Hf": 0.56, "Be": 0.01}, "threshold_shift_V": -0.808, "largest_force_left_eV_per_angstrom": 0.087, "dopants": {"Be": {"effective_coordination_number": 3.34, "oxygen_bond_angstrom": 1.606, "share_of_its_oxygens_on_Si": 0.25, "share_of_its_oxygens_on_Hf": 0.68}}, "Si_O_Si_bridges": 44, "oxygens_on_one_Si": 8, "O_O_bonds": 0}, "structure_from_the_learned_potentials": {"cell_angstrom": [10.5, 10.5, 28.0], "elements": "O Si O O O O Si O O O Si O O O Si O O Si O Si O Si O O O Si O Si Si O Si Si O O O O Si O O O O O Si O O O O O Si Si Si Si O O O O O O O O Si O O Si Si Si O O Si O Si O O Hf O Hf Hf Hf Hf O Hf O Hf Hf O O Hf O Hf O Hf O Hf O O Hf O O O Hf O Hf O O O O O O O O O O Hf O O O O O O O O O O O Hf Hf Hf O Hf O O Hf O O O O Hf O Hf O Hf O O O O O O O Be O Be Be O O Be Be O Be Be O O Be Be Be Be Be O O", "tags": "010100001001101001000101011101000010001111011110110101011011111010010011112211221221121212112222111112212221122121222111122212211112121112222121111111111111111111111111", "positions_angstrom": [[2.121, 7.28, 5.168], [6.478, 8.664, 9.897], [10.264, 1.556, 7.903], [6.076, 3.792, 13.116], [2.691, 8.242, 7.657], [8.355, 8.876, 6.722], [4.831, 10.38, 6.052], [0.05, 10.174, 5.942], [5.843, 1.704, 11.377], [6.27, 8.581, 8.29], [0.687, 0.964, 6.679], [2.278, 9.097, 11.369], [1.477, 2.95, 9.833], [10.127, 7.461, 5.539], [1.278, 10.254, 11.957], [0.096, 8.623, 7.955], [5.405, 4.219, 6.318], [6.009, 5.618, 9.979], [1.073, 3.748, 7.508], [0.381, 2.865, 8.662], [3.674, 9.359, 5.473], [8.7, 4.097, 10.626], [3.021, 3.514, 5.645], [8.773, 7.599, 12.144], [0.8, 4.905, 5.184], [3.766, 5.066, 11.936], [6.124, 9.54, 16.972], [3.196, 0.552, 14.028], [0.868, 6.426, 5.752], [4.998, 4.836, 10.95], [1.425, 3.586, 5.932], [3.498, 0.993, 8.274], [4.831, 1.484, 5.578], [4.603, 10.494, 7.644], [7.123, 1.616, 13.804], [6.742, 6.724, 6.561], [9.913, 8.779, 6.492], [4.023, 2.496, 7.876], [3.71, 0.885, 9.894], [0.795, 7.229, 12.346], [8.0, 9.14, 10.235], [7.412, 4.831, 9.988], [6.857, 8.356, 6.804], [3.12, 6.497, 11.472], [2.925, 2.043, 14.572], [9.551, 3.498, 9.398], [6.204, 7.154, 10.453], [1.055, 6.288, 7.37], [1.935, 7.526, 11.228], [9.84, 6.446, 12.427], [1.317, 7.613, 8.26], [8.735, 9.169, 11.697], [0.813, 2.128, 5.529], [10.268, 9.801, 11.625], [2.126, 0.716, 7.422], [4.043, 0.396, 12.636], [2.806, 3.776, 11.898], [6.137, 9.443, 5.808], [8.172, 2.929, 11.682], [1.31, 7.22, 9.796], [4.738, 0.529, 11.14], [1.694, 1.192, 11.461], [4.287, 5.554, 13.431], [5.452, 5.758, 6.931], [6.744, 2.512, 12.465], [3.242, 7.932, 6.14], [4.287, 6.706, 6.324], [7.86, 9.935, 12.746], [4.372, 2.923, 6.333], [5.309, 5.519, 8.538], [1.548, 2.811, 11.456], [6.807, 5.985, 14.552], [3.039, 4.714, 16.385], [8.631, 5.441, 15.221], [2.486, 3.195, 20.811], [4.237, 4.609, 21.297], [2.488, 8.267, 18.628], [9.733, 3.526, 18.31], [4.236, 9.856, 21.31], [5.991, 5.721, 21.017], [6.072, 8.227, 18.732], [9.485, 3.191, 20.815], [0.736, 4.607, 21.297], [4.431, 0.244, 17.308], [0.676, 9.583, 19.283], [2.486, 0.469, 21.014], [0.727, 0.534, 17.901], [4.235, 8.482, 22.782], [4.286, 5.843, 17.466], [7.732, 3.234, 22.77], [7.917, 0.322, 17.308], [3.75, 10.147, 15.293], [9.487, 1.94, 22.399], [2.486, 8.443, 20.827], [4.233, 3.237, 22.768], [0.737, 9.855, 21.31], [7.958, 9.881, 15.331], [7.732, 4.1, 19.159], [0.641, 0.842, 15.936], [9.531, 8.068, 18.766], [4.834, 7.899, 14.558], [7.738, 4.607, 21.3], [0.736, 6.041, 22.828], [4.486, 9.684, 19.098], [4.237, 0.798, 22.827], [5.984, 3.197, 20.813], [5.984, 8.444, 20.827], [0.844, 4.311, 19.193], [9.469, 1.493, 18.375], [0.737, 0.797, 22.829], [0.739, 3.236, 22.768], [4.154, 2.198, 17.181], [2.487, 7.188, 22.406], [3.983, 4.214, 19.079], [7.742, 6.041, 22.83], [9.486, 0.464, 21.019], [5.988, 0.469, 21.016], [4.232, 7.046, 19.086], [0.245, 3.264, 16.415], [9.597, 9.456, 17.237], [7.787, 6.903, 18.762], [9.488, 5.719, 21.012], [9.485, 8.44, 20.825], [4.236, 6.042, 22.826], [5.759, 3.178, 18.656], [7.735, 9.854, 21.312], [5.987, 1.945, 22.397], [6.059, 4.727, 17.465], [2.341, 2.924, 16.298], [7.732, 9.548, 19.117], [1.822, 2.208, 18.259], [2.487, 1.946, 22.396], [0.777, 7.21, 18.463], [2.485, 5.721, 21.012], [10.497, 8.951, 14.666], [2.522, 10.075, 17.608], [6.62, 8.064, 15.419], [7.737, 0.796, 22.832], [9.488, 7.187, 22.406], [0.737, 8.482, 22.782], [5.988, 7.19, 22.408], [6.316, 1.345, 18.087], [7.732, 8.481, 22.784], [10.029, 6.095, 13.986], [5.437, 9.646, 10.663], [8.539, 7.442, 15.842], [9.558, 5.248, 11.409], [5.872, 7.11, 16.991], [9.683, 2.68, 13.256], [3.278, 7.67, 16.823], [3.787, 6.976, 13.91], [9.994, 1.997, 15.676], [1.674, 10.419, 13.58], [0.331, 3.157, 12.401], [8.15, 0.317, 13.946], [0.965, 7.861, 14.124], [2.461, 7.674, 14.303], [2.236, 3.42, 19.244], [7.56, 5.376, 18.124], [8.809, 4.989, 17.156], [8.391, 1.963, 16.177], [3.448, 8.411, 15.379], [5.8, 5.106, 13.751], [7.932, 2.468, 14.815], [0.33, 0.035, 14.577], [9.292, 8.844, 15.665], [9.688, 1.215, 14.028], [8.788, 3.631, 14.261]]}, "structure_after_r2SCAN": {"cell_angstrom": [10.5, 10.5, 28.0], "elements": "O Si O O O O Si O O O Si O O O Si O O Si O Si O Si O O O Si O Si Si O Si Si O O O O Si O O O O O Si O O O O O Si Si Si Si O O O O O O O O Si O O Si Si Si O O Si O Si O O Hf O Hf Hf Hf Hf O Hf O Hf Hf O O Hf O Hf O Hf O Hf O O Hf O O O Hf O Hf O O O O O O O O O O Hf O O O O O O O O O O O Hf Hf Hf O Hf O O Hf O O O O Hf O Hf O Hf O O O O O O O Be O Be Be O O Be Be O Be Be O O Be Be Be Be Be O O", "tags": "010100001001101001000101011101000010001111011110110101011011111010010011112211221221121212112222111112212221122121222111122212211112121112222121111111111111111111111111", "positions_angstrom": [[2.121, 7.28, 5.168], [6.472, 8.529, 9.891], [10.264, 1.556, 7.903], [6.07, 3.548, 13.085], [2.691, 8.242, 7.657], [8.355, 8.876, 6.722], [4.831, 10.38, 6.052], [0.05, 10.174, 5.942], [5.822, 1.506, 11.366], [6.27, 8.581, 8.29], [0.687, 0.964, 6.679], [2.32, 8.863, 11.339], [1.462, 2.821, 9.844], [10.127, 7.461, 5.539], [1.287, 10.003, 11.896], [0.096, 8.623, 7.955], [5.405, 4.219, 6.318], [5.992, 5.503, 9.98], [1.073, 3.748, 7.508], [0.381, 2.865, 8.662], [3.674, 9.359, 5.473], [8.642, 3.947, 10.618], [3.021, 3.514, 5.645], [8.741, 7.42, 12.191], [0.8, 4.905, 5.184], [3.753, 4.804, 11.896], [6.052, 9.072, 16.908], [3.168, 0.211, 13.99], [0.868, 6.426, 5.752], [4.986, 4.65, 10.898], [1.425, 3.586, 5.932], [3.498, 0.993, 8.274], [4.831, 1.484, 5.578], [4.603, 10.494, 7.644], [7.135, 1.386, 13.782], [6.742, 6.724, 6.561], [9.913, 8.779, 6.492], [4.023, 2.496, 7.876], [3.701, 0.8, 9.888], [0.756, 7.016, 12.284], [8.021, 8.918, 10.193], [7.392, 4.726, 9.969], [6.857, 8.356, 6.804], [3.054, 6.215, 11.44], [2.885, 1.692, 14.527], [9.554, 3.482, 9.382], [6.175, 7.032, 10.469], [1.055, 6.288, 7.37], [1.924, 7.305, 11.202], [9.809, 6.26, 12.443], [1.317, 7.613, 8.26], [8.748, 8.968, 11.649], [0.813, 2.128, 5.529], [10.292, 9.542, 11.533], [2.126, 0.716, 7.422], [4.026, 0.138, 12.606], [2.83, 3.491, 11.9], [6.137, 9.443, 5.808], [8.116, 2.727, 11.582], [1.294, 7.105, 9.758], [4.714, 0.358, 11.118], [1.664, 0.955, 11.409], [4.284, 5.288, 13.38], [5.452, 5.758, 6.931], [6.756, 2.282, 12.438], [3.242, 7.932, 6.14], [4.287, 6.706, 6.324], [7.887, 9.816, 12.632], [4.372, 2.923, 6.333], [5.309, 5.519, 8.538], [1.541, 2.575, 11.453], [6.846, 5.698, 14.466], [2.921, 4.261, 16.324], [8.647, 5.157, 15.201], [2.377, 2.585, 20.721], [4.127, 3.999, 21.207], [2.375, 7.735, 18.527], [9.612, 3.021, 18.219], [4.126, 9.246, 21.22], [5.881, 5.111, 20.926], [5.982, 7.703, 18.645], [9.376, 2.581, 20.725], [0.626, 3.996, 21.207], [4.358, -0.251, 17.269], [0.578, 9.01, 19.193], [2.376, -0.141, 20.924], [0.665, 0.012, 17.853], [4.126, 7.872, 22.692], [4.211, 5.362, 17.357], [7.623, 2.624, 22.679], [7.855, -0.103, 17.266], [3.677, 9.771, 15.244], [9.378, 1.33, 22.309], [2.376, 7.833, 20.737], [4.123, 2.627, 22.678], [0.628, 9.245, 21.22], [7.91, 9.535, 15.25], [7.629, 3.563, 19.056], [0.647, 0.422, 15.904], [9.417, 7.555, 18.628], [4.796, 7.593, 14.475], [7.629, 3.997, 21.21], [0.626, 5.431, 22.738], [4.386, 9.137, 19.027], [4.127, 0.188, 22.737], [5.874, 2.587, 20.723], [5.874, 7.834, 20.737], [0.741, 3.749, 19.108], [9.405, 0.992, 18.328], [0.627, 0.187, 22.738], [0.63, 2.625, 22.677], [4.104, 1.705, 17.134], [2.377, 6.578, 22.316], [3.865, 3.662, 18.996], [7.632, 5.431, 22.74], [9.376, -0.146, 20.929], [5.879, -0.141, 20.926], [4.121, 6.504, 18.987], [0.187, 2.818, 16.371], [9.546, 9.061, 17.168], [7.664, 6.373, 18.697], [9.378, 5.109, 20.922], [9.375, 7.83, 20.735], [4.127, 5.432, 22.736], [5.632, 2.669, 18.558], [7.625, 9.244, 21.222], [5.877, 1.335, 22.307], [5.963, 4.236, 17.381], [2.267, 2.461, 16.277], [7.651, 9.009, 19.016], [1.777, 1.672, 18.196], [2.378, 1.335, 22.306], [0.654, 6.694, 18.277], [2.376, 5.111, 20.922], [10.448, 8.616, 14.618], [2.441, 9.555, 17.549], [6.559, 7.681, 15.364], [7.627, 0.186, 22.742], [9.378, 6.577, 22.316], [0.627, 7.872, 22.692], [5.879, 6.58, 22.318], [6.236, 0.835, 18.048], [7.622, 7.871, 22.693], [10.073, 5.914, 14.005], [5.419, 9.489, 10.642], [8.507, 7.108, 15.905], [9.49, 5.037, 11.485], [5.79, 6.637, 16.874], [9.761, 2.402, 13.346], [3.224, 7.218, 16.723], [3.745, 6.695, 13.817], [9.973, 1.554, 15.653], [1.648, 10.107, 13.521], [0.33, 2.906, 12.413], [8.121, 0.054, 13.924], [0.888, 7.479, 14.106], [2.407, 7.337, 14.238], [2.147, 2.874, 19.176], [7.448, 4.857, 18.046], [8.714, 4.545, 17.083], [8.35, 1.599, 16.171], [3.38, 8.026, 15.33], [5.792, 4.852, 13.701], [7.92, 2.204, 14.831], [0.325, -0.328, 14.534], [9.246, 8.509, 15.622], [9.71, 0.93, 14.048], [8.799, 3.349, 14.254]]}, "run_times": ["melt and quench of 2 cells with the learned potential PET-MAD, 64 runs (168 atoms): 2,757 to 4,748 s each on 4 vCPUs (AMD EPYC, Intel Xeon).", "r²SCAN relaxation, 128 runs (168 atoms): 110 to 756 s each on 16 vCPUs (AMD EPYC, Intel Xeon).", "HSE06 single point, 4 runs (168 atoms): 396 to 638 s each on 16 vCPUs (AMD EPYC, Intel Xeon)."]}